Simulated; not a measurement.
{"formula": "Sc2Ir3Si", "space_group": "R-3m", "property": "Mössbauer parameters", "of": {"nucleus": "193Ir"}, "method": {"name": "r²SCAN", "program": "dft", "known_error": "These runs use's own PAW data, which differ from the ground state's."}, "notes": ["Spin–orbit coupling is left out, which can move the gradients at and beside Ir. In our tests it moved some heavy elements' by next to nothing, and Bi's in Bi₂Se₃ by over half.", "Where the asymmetry is near 1, the signs and Vzz's axis say little."], "caution": "The crystal's structure or ground state is in some doubt; see the notes after the results.", "values": {"sites": {"Ir": {"isomer_shift_mm_per_s": 0.71, "quadrupole_splitting_mm_per_s": 4.59, "Vzz_1e21_V_per_m2": 25.8, "asymmetry": 0.99}}}, "structure": {"cell": {"a": 5.395, "c": 11.361}, "sites": [["Sc", "6c", 0, 0, 0.3732], ["Ir", "9d", 0.5, 0, 0.5], ["Si", "3a", 0, 0, 0]], "relaxed_in": "r²SCAN", "starting_structure": "a calculated one from the Alexandria database"}, "ground_state": {"method": "r²SCAN", "program": "dft", "energy_above_hull_meV_per_atom": 29, "magnetic_order": "none"}, "notes_on_the_results": {"notes": ["The parameters are for atoms at rest. Velocities are for the γ ray of 73 keV. The splitting has the sign of eQVzz, for the ground level's tabulated quadrupole moment Q of +751 mb (Stone, IAEA, INDC(NDS)-0833, 2021).", "At Ir the asymmetry is so near 1 that the quadrupole splitting and Vzz have no sign.", "By Löwdin's projections in the DFT code, Ir's d orbitals hold 8.09 electrons, and dxy + dx²−y² − (dxz + dyz)/2 − dz² is −0.13, with z along the axis of Vzz. These counts move charge from anions to cations, so they compare only between sites with like neighbours, and to about 0.03 electron. A positive imbalance makes Vzz more positive, but uneven p orbitals, which aren't counted, often outweigh it.", "The isomer shift is against Ir metal, from the density at the nucleus by a straight line that is fitted to the measured shifts of 7 sites. So few sites make the known error itself unsure, and five of them are complex ions, which we calculated in salts of our own choice.", "The remaining notes are on the crystal's structure and ground state.", "Another structure of this formula, one built by analogy with a form of Sc₂Co₃Si, in space group P6_3/mmc, lies 11 meV per atom below the crystal."]}, "run_times": {"this_property": ["r²SCAN single point with electric field gradients (6 atoms, 17×17×17 k-mesh): 82 s on 4 vCPUs (Intel Xeon).", "r²SCAN single point with electric field gradients on a coarser k-mesh as a check (6 atoms, 13×13×13 k-mesh): 19 s on 4 vCPUs (Intel Xeon).", "r²SCAN single point (6 atoms, 10×10×10 k-mesh): 18 s on 4 vCPUs (Intel Xeon).", "Together these used 7.9 vCPU-minutes."]}}